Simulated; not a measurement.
{"formula": "Y3Pt2Sn3", "space_group": "P-62m", "property": "orbital make-up of the electronic states", "method": {"name": "r²SCAN, with Löwdin's projections of the states", "program": "our DFT code", "known_error": "In our tests on 61 crystals, our DFT code and VASP agreed within 0.05 eV on a centre and 1 point on a share nine times in ten, but another choice of orbitals often changes a share by 10 to 60% of itself, and typically moves a centre by 0.1 eV, or by 0.3 for an early metal's d and 0.7 for a metal's p."}, "notes": ["Our DFT code projects the states on free atoms' orbitals, made orthogonal by Löwdin's method, and our own script averages over energy, so counts and shares are approximate.", "A shell's centre is the mean energy of the middle 80% of its filled states, over all its element's atoms, and its marks are the means around their 10% and 90% points. Its count includes its share of the bonds, so a formally empty shell has one too.", "Energies are from the Fermi level, and states are counted down to −12 eV, or −17 for Y 4d, Sn 5s and Sn 5p. A shell may have gaps between its marks, so its centre is a mean and needn't be a level. Weight in a distant band can pull a mark far out, and the centre too.", "Densities of states are of both spins, and are converged to about 5%, except beside narrow peaks and in dips. Those at the Fermi level are averaged over about 0.1 eV, so beside a steep edge they take in its tail.", "The rest of the states lies in shells that aren't named, such as most elements' outer s, or in no orbital, as between the atoms. Most metals' empty p shells aren't projected on, so their neighbours' counts and shares take in part of that weight.", "The d shell of Y is wide enough to take in part of the neighbours' states, so its weight in the filled states and at the Fermi level can be too high.", "These states are calculated without spin–orbit coupling, which would split Pt 5d and Sn 5p."], "values": {"filled_shells": {"Y 4d": {"electrons_per_atom": 2.1, "centre_eV": -2.84, "lower_mark_eV": -6.6, "upper_mark_eV": -0.5}, "Pt 5d": {"electrons_per_atom": 9.0, "centre_eV": -3.63, "lower_mark_eV": -4.5, "upper_mark_eV": -2.3}, "Sn 5s": {"electrons_per_atom": 1.4, "centre_eV": -7.56, "lower_mark_eV": -9.3, "upper_mark_eV": -2.7}, "Sn 5p": {"electrons_per_atom": 2.8, "centre_eV": -2.78, "lower_mark_eV": -5.8, "upper_mark_eV": -0.7}}, "states_at_the_fermi_level_per_eV_per_atom": 0.41, "mean_states_per_eV_per_atom_in_ranges_from_the_fermi_level": {"−1.5 to 0 eV": 0.47, "−0.3 to 0 eV": 0.42, "0 to 0.3 eV": 0.46, "0 to 1.5 eV": 0.51}, "shares_at_the_fermi_level_percent": {"Y 4d": 40, "Sn 5p": 31, "Pt 5d": 9, "Sn 5s": 5, "the rest": 15}, "states_at_the_fermi_level_per_eV_per_atom_of_its_element": {"Y 4d": 0.44, "Pt 5d": 0.14, "Sn 5s": 0.053, "Sn 5p": 0.34}}, "structure": {"cell": {"a": 7.6, "c": 3.754}, "sites": [["Y", "3f", 0.4037, 0, 0], ["Pt", "2d", "1/3", "2/3", 0.5], ["Sn", "3g", 0.7508, 0, 0.5]], "relaxed_in": "r²SCAN", "starting_structure": "a calculated one from the Alexandria database"}, "ground_state": {"method": "r²SCAN", "program": "our DFT code", "energy_above_hull_meV_per_atom": 67, "magnetic_order": "none"}, "notes_on_the_results": {"notes": ["Within 1.5 eV of the Fermi level the density of states, per eV and atom and averaged over about 0.1 eV, is highest (0.73) at +1.20 eV. Within 1.5 eV of the Fermi level it is lowest (0.37) at −0.90 eV."]}, "run_times": {"this_property": ["Our DFT code, r²SCAN single point with density of states (8 atoms, 360 k-points, 1,800-point k-mesh for the density of states): 53 s on 4 vCPUs (AMD EPYC)."]}}